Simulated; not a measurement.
{"formula": "Ba2BiCuO6", "space_group": "I4/mmm", "property": "plasma frequency and Fermi velocity", "method": {"name": "r²SCAN", "program": "The DFT code and BoltzTraP2 26.3.1", "known_error": "In our tests on 28 metals, its plasma frequencies missed the measured ones by 13% in the median and were mostly too high, most of all in the magnets Fe and FeSn, at 1.7 and 2.6 times the measured."}, "notes": ["BoltzTraP2 interpolated the bands from 1078 irreducible k-points. The sums over the Fermi surface are at 300 K, without spin–orbit coupling. The plasma frequency is Drude's, unscreened. All electrons are taken to have one mean free path λ, which isn't calculated. Correlations that make electrons heavier are left out."], "caution": "Some of these results are doubtful; see the notes after them.", "values": {"plasma_frequency_eV": 0.43, "rms_fermi_velocity_1e5_m_per_s": 1.53, "resistivity_times_mean_free_path_1e-16_ohm_m2": 476, "lowest_plasma_frequency_eV": 0.33, "highest_plasma_frequency_eV": 0.58, "resistivity_times_mean_free_path_along_best_axis_1e-16_ohm_m2": 347, "resistivity_times_mean_free_path_along_worst_axis_1e-16_ohm_m2": 585}, "structure": {"cell": {"a": 5.698, "c": 8.749}, "sites": [["Ba", "4d", 0, 0.5, 0.25], ["Bi", "2a", 0, 0, 0], ["Cu", "2b", 0, 0, 0.5], ["O", "4e", 0, 0, 0.2316], ["O", "8h", 0.2666, 0.2666, 0]], "relaxed_in": "r²SCAN", "starting_structure": "a calculated one from the Alexandria database"}, "ground_state": {"method": "r²SCAN", "program": "dft", "energy_above_hull_meV_per_atom": 44, "magnetic_order": "none"}, "notes_on_the_results": {"notes": ["The plasma frequency is 0.33 eV in the ab plane and 0.58 along c, with a root mean square of 0.43. On their own k-mesh, these sums have 0.042 states per eV and atom at the Fermi level.", "The resistivity times λ is 585 × 10⁻¹⁶ Ω m² in the ab plane and 347 along c, with a harmonic mean of 476.", "In this method it has few carriers, whose number rests on a slight overlap of the bands, so these figures are only rough.", "The remaining notes are on the crystal's structure and ground state.", "The crystal's relaxation began in space group C2/m with 10 atoms in the primitive cell, and ended within 0.03 Å of the higher symmetry of space group I4/mmm.", "The ground state's bands, in r²SCAN, touch or overlap only slightly, and that functional can close a real gap."]}, "run_times": {"this_property": ["r²SCAN single point with band energies, 5 runs (10 atoms, 300 k-points): from 11 s (bands at 150 k-points) to 21 s (bands at 1,078 k-points) on 16 vCPUs (AMD EPYC), summing to 79 s.", "BoltzTraP2, band interpolation and Boltzmann transport, 3 runs (10 atoms, 5 bands): from 3 s (150 irreducible k-points) to 6 s (1,078 irreducible k-points) on 4 vCPUs (Intel Xeon), summing to 12 s.", "Together these used 22 vCPU-minutes."]}}